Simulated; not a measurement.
{"formula": "DyCr4Al8", "space_group": "I4/mmm", "property": "shifts of the vibrations at Γ with pressure", "method": {"name": "harmonic modes at Γ, from force constants by displacements in r²SCAN, in cells with 2% less and more volume, with the shape and atoms relaxed, in the same magnetic order", "program": "Our DFT code, with our own scripts for the modes and their slopes", "known_error": "In our only test on a metal, Sb, the slope was nearly twice the measured one, while in 14 insulators without moments, half of 62 measured slopes, all under 10 cm⁻¹ per GPa, were met within 0.4."}, "notes": ["A Grüneisen parameter is −d ln ν/d ln V, and a slope is that times the frequency over the bulk modulus, both at zero pressure and 0 K.", "In our tests, two codes' Grüneisen parameters differed by up to 0.15 for lines above 170 cm⁻¹, and mostly by up to 0.4 for those from 90 to 150, and none under 90 was compared. For a line near 90 cm⁻¹ that pressure softens fast, they were −5.9 and −4.4.", "In our tests on 20 non-magnetic metals in r²SCAN, 1.5 times the k-points along each axis changed the highest line's Grüneisen parameter by 3% or less in 18, and by 10 and 14% in the other two.", "The k-points can move a metal's low modes far: in our tests a denser mesh raised one by half in one metal, and made a large imaginary one real in another.", "Our tests of these vibrations against measurement had no crystal with a partly filled 4f shell in the core.", "The remaining notes are on the crystal's structure and ground state.", "Dy is calculated as trivalent, with its 4f electrons held in the core, so their moment and levels are left out. Its PAW file is pslibrary's, regenerated with an added f projector that was set by agreement with VASP.", "r²SCAN can give a metal moments that are too large, or that the real one lacks, and can choose the wrong order."], "caution": "Some of these results are doubtful; see the notes after them.", "values": {"highest_mode_slope_cm-1_per_GPa": 5.8, "highest_mode_gruneisen_parameter": 1.44, "least_gruneisen_parameter_of_modes_from_50_cm-1": 1.13, "modes": [{"frequency_cm-1": 111, "symmetry": "Eu", "allowed_in": "infrared", "gruneisen_parameter": 1.7, "slope_cm-1_per_GPa": 2.0, "kinetic_energy_and_motion": "Dy 65%, Cr 24%"}, {"frequency_cm-1": 114, "symmetry": "A2u", "allowed_in": "infrared", "gruneisen_parameter": 2.1, "slope_cm-1_per_GPa": 2.4, "kinetic_energy_and_motion": "Dy 70%, Cr 17%"}, {"frequency_cm-1": 173, "symmetry": "B1u", "allowed_in": "neither Raman nor infrared", "gruneisen_parameter": 1.26, "slope_cm-1_per_GPa": 2.2, "kinetic_energy_and_motion": "Cr 100%"}, {"frequency_cm-1": 179, "symmetry": "B1g", "allowed_in": "Raman", "gruneisen_parameter": 1.13, "slope_cm-1_per_GPa": 2.1, "kinetic_energy_and_motion": "Al 100%"}, {"frequency_cm-1": 185, "symmetry": "Eg", "allowed_in": "Raman", "gruneisen_parameter": 1.44, "slope_cm-1_per_GPa": 2.7, "kinetic_energy_and_motion": "Al 100%"}, {"frequency_cm-1": 186, "symmetry": "B2u", "allowed_in": "neither Raman nor infrared", "gruneisen_parameter": 1.87, "slope_cm-1_per_GPa": 3.6, "kinetic_energy_and_motion": "Al 92%"}, {"frequency_cm-1": 189, "symmetry": "Eu", "allowed_in": "infrared", "gruneisen_parameter": 1.27, "slope_cm-1_per_GPa": 2.5, "kinetic_energy_and_motion": "Cr 71%, Al 25%"}, {"frequency_cm-1": 194, "symmetry": "A2u", "allowed_in": "infrared", "gruneisen_parameter": 1.2, "slope_cm-1_per_GPa": 2.4, "kinetic_energy_and_motion": "Cr 73%, Al 25%"}, {"frequency_cm-1": 208, "symmetry": "Eu", "allowed_in": "infrared", "gruneisen_parameter": 1.66, "slope_cm-1_per_GPa": 3.6, "kinetic_energy_and_motion": "Al 72%, Cr 27%"}, {"frequency_cm-1": 226, "symmetry": "Eu", "allowed_in": "infrared", "gruneisen_parameter": 1.39, "slope_cm-1_per_GPa": 3.2, "kinetic_energy_and_motion": "Cr 65%, Al 35%"}, {"frequency_cm-1": 228, "symmetry": "B2u", "allowed_in": "neither Raman nor infrared", "gruneisen_parameter": 1.24, "slope_cm-1_per_GPa": 2.9, "kinetic_energy_and_motion": "Cr 60%, Al 40%"}, {"frequency_cm-1": 231, "symmetry": "B1u", "allowed_in": "neither Raman nor infrared", "gruneisen_parameter": 1.39, "slope_cm-1_per_GPa": 3.3, "kinetic_energy_and_motion": "Cr 100%"}, {"frequency_cm-1": 233, "symmetry": "A1u", "allowed_in": "neither Raman nor infrared", "gruneisen_parameter": 1.44, "slope_cm-1_per_GPa": 3.4, "kinetic_energy_and_motion": "Cr 100%"}, {"frequency_cm-1": 235, "symmetry": "A1g", "allowed_in": "Raman", "gruneisen_parameter": 1.79, "slope_cm-1_per_GPa": 4.3, "kinetic_energy_and_motion": "Al 100%"}, {"frequency_cm-1": 244, "symmetry": "Eu", "allowed_in": "infrared", "gruneisen_parameter": 1.46, "slope_cm-1_per_GPa": 3.7, "kinetic_energy_and_motion": "Al 67%, Cr 31%"}, {"frequency_cm-1": 248, "symmetry": "A2u", "allowed_in": "infrared", "gruneisen_parameter": 1.43, "slope_cm-1_per_GPa": 3.6, "kinetic_energy_and_motion": "Al 59%, Cr 41%"}, {"frequency_cm-1": 263, "symmetry": "B2g", "allowed_in": "Raman", "gruneisen_parameter": 1.47, "slope_cm-1_per_GPa": 4.0, "kinetic_energy_and_motion": "Al 100%"}, {"frequency_cm-1": 281, "symmetry": "A2g", "allowed_in": "neither Raman nor infrared", "gruneisen_parameter": 1.38, "slope_cm-1_per_GPa": 4.0, "kinetic_energy_and_motion": "Al 100%"}, {"frequency_cm-1": 295, "symmetry": "Eg", "allowed_in": "Raman", "gruneisen_parameter": 1.5, "slope_cm-1_per_GPa": 4.5, "kinetic_energy_and_motion": "Al 100%"}, {"frequency_cm-1": 303, "symmetry": "B1g", "allowed_in": "Raman", "gruneisen_parameter": 1.42, "slope_cm-1_per_GPa": 4.4, "kinetic_energy_and_motion": "Al 100%"}, {"frequency_cm-1": 314, "symmetry": "A1g", "allowed_in": "Raman", "gruneisen_parameter": 1.43, "slope_cm-1_per_GPa": 4.6, "kinetic_energy_and_motion": "Al 100%"}, {"frequency_cm-1": 331, "symmetry": "Eu", "allowed_in": "infrared", "gruneisen_parameter": 1.53, "slope_cm-1_per_GPa": 5.2, "kinetic_energy_and_motion": "Al 78%, Cr 22%"}, {"frequency_cm-1": 337, "symmetry": "B2u", "allowed_in": "neither Raman nor infrared", "gruneisen_parameter": 1.59, "slope_cm-1_per_GPa": 5.5, "kinetic_energy_and_motion": "Al 67%, Cr 33%"}, {"frequency_cm-1": 340, "symmetry": "A2u", "allowed_in": "infrared", "gruneisen_parameter": 1.49, "slope_cm-1_per_GPa": 5.2, "kinetic_energy_and_motion": "Al 66%, Cr 34%"}, {"frequency_cm-1": 345, "symmetry": "A2g", "allowed_in": "neither Raman nor infrared", "gruneisen_parameter": 1.23, "slope_cm-1_per_GPa": 4.4, "kinetic_energy_and_motion": "Al 100%"}, {"frequency_cm-1": 347, "symmetry": "B2g", "allowed_in": "Raman", "gruneisen_parameter": 1.55, "slope_cm-1_per_GPa": 5.5, "kinetic_energy_and_motion": "Al 100%"}, {"frequency_cm-1": 394, "symmetry": "Eu", "allowed_in": "infrared", "gruneisen_parameter": 1.44, "slope_cm-1_per_GPa": 5.8, "kinetic_energy_and_motion": "Al 75%, Cr 25%"}], "bulk_modulus_GPa": 97, "percent_change_of_axes_for_1_percent_of_volume": {"a": 0.31, "c": 0.38}}, "structure": {"cell": {"a": 9.006, "c": 5.187}, "sites": [["Dy", "2a", 0, 0, 0], ["Cr", "8f", 0.25, 0.25, 0.25], ["Al", "8i", 0.3485, 0, 0], ["Al", "8j", 0.2747, 0.5, 0]], "relaxed_in": "r²SCAN", "starting_structure": "a calculated one from the Materials Project"}, "ground_state": {"method": "r²SCAN", "program": "our DFT code", "energy_above_hull_meV_per_atom": 0, "magnetic_order_without_4f_moments": "antiferromagnetic"}, "notes_on_the_results": {"notes": ["If it's really a metal, free electrons largely hide the infrared lines.", "A separate calculation of its harmonic spectrum, by frozen waves, found no imaginary mode at its own wavevectors."]}, "run_times": {"this_property": ["Our DFT code, r²SCAN relaxation in a fixed cell, 5 runs (26 atoms, 250 k-points, spin-polarised): from 36 s (1 step) to 58 s (3 steps) on 16 vCPUs (AMD EPYC), summing to 4.0 min.", "Our DFT code, r²SCAN finite-difference Γ-point phonons with their ground state, 3 runs (26 atoms, 250 k-points, spin-polarised): 29 to 45 min each on 16 vCPUs (Intel Xeon), summing to 1.7 h.", "Together these used 29 vCPU-hours."]}}